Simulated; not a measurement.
{"formula": "AgZn3InS5", "space_group": "P1", "property": "point defect", "of": {"defect": "Mg on In's site", "site": ["In", "1a", 0.4966, 0.7371, 0.1987]}, "method": {"name": "HSE06 supercell at one k-point, with the atoms held where r²SCAN left them after a search in PBEsol, and corrected for its size", "program": "VASP 6.6.1, with our DFT code for the band gap and the permittivities, and pydefect 0.10.1 for the correction", "known_error": "Only two deep acceptors' levels were checked, which were 0.06 and 0.13 eV deeper than measured; it binds localised holes less deeply than our study in r²SCAN, by up to 2 eV in the widest gaps."}, "notes": ["Charges from +1 to −1 were calculated, in a supercell of 80 atoms whose images lie 12.2 Å apart. There, at one mean-value k-point, away from Γ, VASP relaxed eleven defect structures with PBEsol, and then, with r²SCAN, the best at each charge that the defect held. A relaxation stops, often at its first step in the second functional, once it is predicted to gain under 4 meV more in the first or 8 meV in the second, and that gain is counted. One that runs out of steps may have up to 50 meV left. The size correction (after Kumagai and Oba) uses a static permittivity of 8.7 to 9.1 by axis. Of two sites it is on the one that is lowest at a charge of −1, by 0.10 eV in PBEsol. Its other charges were started only there, and on another site its levels may differ.", "This Mg has no valence electron left to give once the defect's charge is −1, so at +1 the further holes are on the host's atoms. Only the nearest neighbours are listed, so longer bonds may be left out.", "The remaining notes are on the crystal's structure and ground state.", "r²SCAN puts Cu's and Ag's filled d levels too high, so such a compound's gap is typically 0.6 to 1.1 eV too narrow, and can close."], "caution": "Some of these results are doubtful; see the notes after them.", "structure": {"cell": {"a": 6.433, "b": 6.788, "c": 10.397, "alpha": 70.84, "beta": 89.95, "gamma": 89.91}, "sites": [["Ag", "1a", 0, 0, 0], ["Ag", "1a", 0.498, 0.5224, 0.6046], ["Zn", "1a", 0.0013, 0.1942, 0.5921], ["Zn", "1a", 0.4951, 0.9396, 0.7926], ["Zn", "1a", 0.4966, 0.3366, 0.0077], ["Zn", "1a", 0.496, 0.1272, 0.4069], ["Zn", "1a", 0.9893, 0.3921, 0.2111], ["Zn", "1a", 0.9945, 0.8012, 0.4052], ["In", "1a", 0.4966, 0.7371, 0.1987], ["In", "1a", 0.9962, 0.603, 0.803], ["S", "1a", 0.3585, 0.8151, 0.3969], ["S", "1a", 0.3602, 0.1768, 0.5982], ["S", "1a", 0.3605, 0.3867, 0.2072], ["S", "1a", 0.3802, 0.6019, 0.8181], ["S", "1a", 0.3932, 0.0177, 0.9891], ["S", "1a", 0.8579, 0.9498, 0.785], ["S", "1a", 0.8591, 0.3456, 0.0143], ["S", "1a", 0.8622, 0.1266, 0.4004], ["S", "1a", 0.8807, 0.7168, 0.2165], ["S", "1a", 0.8926, 0.5239, 0.596]], "relaxed_in": "r²SCAN", "starting_structure": "a calculated one from the Materials Project"}, "values": {"host_band_gap_eV": 2.41, "stable_charges": null, "transition_levels": [{"charges": "+1/-1", "above_valence_band_eV": null, "below_conduction_band_eV": null}]}, "ground_state": {"method": "r²SCAN", "program": "our DFT code", "energy_above_hull_meV_per_atom": 15, "magnetic_order": "none"}, "notes_on_the_results": {"notes": ["VASP then ran HSE06 on three of the defect's structures and on the perfect cell, with the atoms held. Those are the states that were stable in r²SCAN or might become so, and the hybrid hasn't tested any other charge. The valence-band top is the perfect cell's highest level, moved by r²SCAN's step from its k-point to the true top, and the gap of 2.4 eV is HSE06's by our DFT code.", "As the Fermi level rises through the gap, the defect's charge seems to go from +1 to −1. (+1/−1) isn't settled: at a charge of 0, the study in r²SCAN, with self-interaction taken out, traps its hole, and the hybrid binds it less than that study does, and by under 0.6 eV if at all, on a structure from that study. Whatever that state's energy, the charges +1 and −1 cross 0.21 eV above the valence-band top and 2.19 eV below the conduction-band bottom, so the acceptor level is at least that deep. The charge of +1 may not be stable at all, since the state at a charge of 0 may lie lower.", "Counting from the valence-band top, the study from r²SCAN's energies, in the same gap, has (0/−1) at 0.34 eV. That study's energy at a charge of 0 isn't plain r²SCAN's, whose self-interaction tends to spread a carrier. The trapped hole's energy is taken from its orbital, as calculated in the same structure without that carrier.", "At a charge of −1, it has 4 S at 2.40 to 2.47 Å, where In had 4 S at 2.45 to 2.51 Å. At a charge of +1, it has 4 S at 2.34 to 2.48 Å, where In had 4 S at 2.45 to 2.51 Å, and lies 0.5 Å off the site, and one S atom has moved 1.2 Å off its site, and two S have formed a bond of 2.14 Å.", "With self-interaction taken out, the study in r²SCAN traps a hole 0.34 eV from the valence-band top, at a charge of 0. Methods can differ by half an eV or more on such a carrier, even on one structure.", "These further numbers aren't settled. A state at a charge of 0 isn't counted, since a carrier is bound less than in r²SCAN with its self-interaction taken out. If it is counted, then by HSE06's own states, at +1, 0 and −1, the metastable (0/−1) lies 0.11 eV above the valence-band top. The energy of so spread a hole depends on the cell. At its one k-point, the perfect crystal's highest filled level lies 0.17 eV below the valence-band top, and the hole gains up to 0.08 eV by exchange with itself.", "No starting structure put a second hole into the first one's distortion, so a state with two may lie lower than any here, which would deepen its level or add one.", "HSE06 often makes so wide a gap too narrow, by a few tenths of an eV or, in the widest, by over 2 eV, so levels may lie further from one edge or both than is given, and one just inside the true gap may be missed."]}, "run_times": {"this_property": ["Our DFT code, r²SCAN single point (20 atoms, 24 k-points): 15 s on 4 vCPUs (AMD EPYC).", "Our DFT code, HSE06 single point (20 atoms, 24 k-points): 79 s on 32 vCPUs (AMD EPYC).", "Our DFT code, r²SCAN single point with band energies (20 atoms, 54 k-points, bands at 4 k-points): 31 s on 4 vCPUs (AMD EPYC).", "Our DFT code, r²SCAN DFPT Γ-point phonons, permittivity and Born charges with their ground state (20 atoms, 36 k-points, further k-points of its own for the field's response): 11 s on one H100 GPU.", "pydefect, finite-size charge corrections, 17 runs: 2 to 3 s each on 4 vCPUs (AMD EPYC), summing to 39 s.", "Its runs, timed or not, include those on the perfect crystal, and the semilocal search for the defect's structures."]}}